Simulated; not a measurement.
{"material": "amorphous SiO₂/largely crystalline HfO₂ with an oxide layer of 50% Ce and 50% Gd, at 10.9×10¹⁴ cations/cm²", "family": "thinner and thicker dipole layers between amorphous silica and largely crystalline hafnia", "design": {"dopant": "Ce", "codopant": "Gd", "share": 50, "cations": 12}, "added_cations_1e14_per_cm2": {"Ce": 5.44, "Gd": 5.44}, "method": "Learned potentials made this structure. NEP89 quenched the two films, and PET-MAD relaxed them, and then, with every mass set to 25 u, melted the middle of the stack at 5000 K, held it at 3200 K for 4.5 ps, cooled it to 1400 K in 9 ps and then to 100 K, and relaxed it. r²SCAN in VASP at 420 eV (PAW, Γ point, dipole correction) then relaxed it for up to 12 steps, towards 0.12 eV/Å. Atoms tagged 0 stayed where the potentials put them, and those tagged 2 moved as one body. A threshold shift is the vacuum step of a blank, which is the same stack with a layer of HfO₂, less this stack's. The learned potential is poor for open 4f shells, so it melted Y in place of Gd, and only the DFT relaxation tells the two apart. There Gd is trivalent, with its 4f electrons held in the core, so their levels are left out of the gap. Our DFT code has no PAW file of Eu, Gd or Yb with 4f in the core, so VASP calculated these cells. The undoped ones are our DFT code's. The blank's layer has as many cations as this one. What HSE06 adds to the blank is taken from a blank with eight. No cell was tested for whether bonds still join the silica to the hafnia.", "check_against_measurements": "At this dose the method failed its check. With La, Al and Y, mean shifts from the blank were 0.37 V off, where predicting no shift gives 0.29, though the three came out in the measured order. From the stack with no layer, which wasn't the check's zero, they were 0.20 V off. The measured values were interpolated or scaled from other doses, and the other elements and quantities are unchecked at this one. No measured shift was compared for Ce. Measured with Gd alone, in other stacks: about −0.35 V from a cap of unknown dose, though +0.11 V without the gate's silicon overlayer (Caraveo-Frescas et al., Applied Physics Letters, 2012).", "limits": "There is no silicon channel, gate metal or fixed charge, and the layer was put at the interface by hand. The potentials have no explicit long-range electrostatics. PET-MAD's energies favour large dipoles more than r²SCAN's do, so it probably exaggerates differences between layers. The slab's free faces can set its gap. The melt's height is fixed by an assumed volume for each oxide, which the added thickness mostly repeats.", "note": "This is one small glass. Its step scatters from glass to glass by 0.6 to 1.2 V, depending on the layer, so only the mean of many is a prediction. A state's shares are of its weight inside VASP's PAW spheres, and another division would give other shares.", "zero_of_the_shifts": "The blank only adds HfO₂ to HfO₂, which should shift nothing, yet its vacuum step lies 0.41 ± 0.05 V from that of the stack with no layer, for an unknown cause. So the zero of these shifts is unsure by about that much, and those from the blank were mostly more negative than the measured ones.", "threshold_shift_of_all_cells_V": {"mean": -0.702, "standard_error": 0.07, "cells": 125, "mean_from_the_stack_with_no_layer": -0.285}, "r2SCAN": {"vacuum_step_hafnia_less_silica_eV": 0.438, "slab_gap_eV": 0.709, "highest_filled_state_shares": {"O": 0.95, "Si": 0.0, "Hf": 0.05, "Gd": 0.0, "Ce": 0.0}, "lowest_empty_state_shares": {"O": 0.01, "Si": 0.0, "Hf": 0.0, "Gd": 0.0, "Ce": 0.98}, "threshold_shift_V": -1.55, "largest_force_left_eV_per_angstrom": 0.259, "dopants": {"Ce": {"effective_coordination_number": 4.45, "oxygen_bond_angstrom": 2.197, "share_of_its_oxygens_on_Si": 0.42, "share_of_its_oxygens_on_Hf": 0.29}, "Gd": {"effective_coordination_number": 5.9, "oxygen_bond_angstrom": 2.32, "share_of_its_oxygens_on_Si": 0.31, "share_of_its_oxygens_on_Hf": 0.59}}, "Si_O_Si_bridges": 41, "oxygens_on_one_Si": 14, "O_O_bonds": 0}, "structure_from_the_learned_potentials": {"cell_angstrom": [10.5, 10.5, 31.0], "elements": "O O O Si O Si Si Si O O O O O O Si O Si Si O O O O O O Si O Si O O Si Si Si O Si O O O Si Si O O O O O O O O Si O O O Si O Si O O O O O O Si O Si O Si O Si O Si O Si O O O O O O O Hf O O O O O O Hf Hf Hf O Hf O Hf O O Hf O O O O O O O O O O Hf O O Hf O O O O Hf O Hf Hf O O O O Hf O Hf O O Hf O O O Hf Hf O O Hf Hf Hf Hf O Hf Hf O O Hf Gd O O O O O Gd O O O O Ce O Gd O Gd Gd Gd O O Ce O O Ce O Ce O O Ce O O Ce O", "tags": "101000111111111001111000110001010101111100111011101011100000001001110000112112112122122211111222121211211222112211112222212112211111212222212221111111111111111111111111111111111", "positions_angstrom": [[2.415, 5.325, 16.55], [4.009, 0.845, 5.859], [5.668, 2.834, 15.41], [4.506, 9.771, 5.974], [3.148, 3.468, 6.327], [2.521, 4.906, 6.923], [3.089, 5.634, 9.797], [9.206, 2.988, 9.362], [7.919, 8.062, 14.467], [10.218, 6.837, 12.765], [6.914, 2.412, 12.825], [3.285, 7.261, 9.997], [0.059, 4.325, 12.375], [6.768, 0.668, 18.189], [7.014, 2.906, 14.403], [4.399, 2.02, 8.22], [7.486, 9.611, 6.166], [4.803, 1.202, 9.654], [7.226, 4.506, 14.364], [3.595, 1.021, 10.791], [8.297, 0.929, 11.046], [7.993, 0.663, 6.024], [10.472, 0.589, 6.409], [8.596, 8.468, 5.752], [1.544, 10.111, 13.849], [5.48, 7.57, 11.702], [9.773, 7.464, 6.307], [3.448, 8.718, 5.263], [9.188, 4.302, 8.437], [2.886, 1.679, 12.144], [3.411, 1.947, 6.922], [0.242, 5.483, 13.545], [0.634, 7.739, 5.418], [0.976, 3.867, 11.133], [2.069, 1.305, 7.58], [1.52, 8.7, 12.946], [4.571, 5.341, 10.5], [8.333, 9.827, 11.287], [0.228, 8.2, 12.091], [8.113, 3.328, 10.508], [2.666, 6.396, 6.215], [0.243, 10.16, 8.804], [8.636, 9.01, 9.91], [1.67, 5.119, 10.352], [0.436, 8.057, 10.477], [9.349, 5.873, 6.234], [5.541, 10.19, 9.651], [3.642, 9.218, 18.169], [9.4, 7.805, 18.178], [8.902, 1.745, 8.303], [5.898, 2.097, 10.417], [9.834, 4.478, 6.948], [2.277, 3.118, 11.739], [7.263, 2.186, 11.268], [0.162, 2.909, 10.106], [1.863, 9.152, 7.103], [10.144, 7.732, 7.884], [6.03, 9.548, 5.393], [9.42, 3.087, 6.143], [0.948, 4.583, 7.097], [9.185, 1.55, 6.703], [3.348, 5.159, 8.28], [4.898, 6.972, 10.352], [7.209, 9.273, 7.729], [2.166, 7.961, 5.989], [0.286, 10.194, 14.858], [10.117, 8.706, 9.221], [8.107, 1.907, 15.09], [1.078, 0.036, 7.465], [4.611, 9.432, 7.572], [5.838, 8.989, 8.527], [5.655, 7.423, 8.915], [0.776, 2.562, 20.085], [4.757, 5.412, 15.185], [1.752, 4.305, 25.684], [6.005, 9.342, 20.096], [8.734, 2.513, 19.883], [4.191, 0.796, 25.734], [9.977, 0.786, 20.314], [8.473, 4.238, 21.793], [1.787, 2.558, 23.728], [8.493, 0.804, 21.767], [1.751, 0.805, 25.681], [7.004, 7.799, 25.685], [3.853, 1.981, 13.398], [5.628, 4.299, 24.211], [0.38, 4.301, 24.209], [8.297, 6.048, 25.309], [0.661, 4.307, 22.031], [7.33, 2.532, 21.593], [5.995, 6.079, 20.091], [2.065, 6.048, 21.612], [7.015, 6.398, 16.527], [4.194, 4.298, 25.735], [5.628, 0.797, 24.212], [9.441, 0.801, 25.737], [10.484, 4.381, 18.14], [1.789, 9.549, 23.727], [8.425, 7.78, 21.786], [9.444, 4.3, 25.735], [3.168, 0.759, 21.547], [4.651, 4.359, 18.152], [9.76, 2.552, 23.919], [6.018, 2.736, 20.099], [4.863, 8.136, 18.117], [8.295, 9.548, 25.31], [9.765, 9.553, 23.921], [4.512, 2.548, 23.921], [7.306, 9.577, 21.635], [3.361, 2.771, 19.805], [7.038, 6.05, 23.726], [9.763, 6.05, 23.916], [3.19, 7.833, 21.85], [4.703, 4.355, 20.326], [5.896, 7.757, 22.099], [9.959, 4.31, 20.307], [8.294, 2.55, 25.312], [4.513, 9.547, 23.919], [7.04, 9.544, 23.728], [7.003, 4.302, 25.682], [1.753, 7.798, 25.678], [5.951, 4.652, 16.745], [1.789, 6.046, 23.723], [9.853, 7.735, 20.319], [5.908, 10.428, 14.55], [4.514, 6.047, 23.919], [0.377, 0.803, 24.212], [5.972, 0.785, 22.018], [0.676, 0.766, 22.036], [5.925, 4.348, 22.078], [2.03, 9.536, 21.561], [2.133, 2.533, 21.574], [9.445, 7.798, 25.731], [10.104, 0.816, 18.196], [0.38, 7.799, 24.207], [5.632, 7.797, 24.212], [3.044, 6.047, 25.307], [3.043, 2.549, 25.31], [4.193, 7.797, 25.735], [7.341, 5.994, 21.603], [3.045, 9.546, 25.309], [7.037, 2.548, 23.729], [7.0, 0.798, 25.682], [4.682, 7.673, 20.42], [3.258, 3.951, 14.572], [1.651, 0.748, 12.658], [3.342, 9.286, 19.79], [7.754, 3.951, 17.286], [4.703, 7.91, 14.319], [2.988, 10.034, 14.59], [0.149, 9.356, 17.145], [2.828, 2.613, 16.183], [0.542, 7.386, 16.015], [8.601, 9.542, 19.952], [1.848, 5.566, 13.868], [8.253, 10.146, 14.476], [0.638, 7.824, 22.053], [2.273, 3.674, 18.002], [7.078, 9.605, 12.261], [4.815, 0.91, 19.975], [4.274, 1.008, 15.724], [7.195, 8.947, 18.187], [9.607, 9.416, 12.27], [0.705, 6.084, 20.135], [9.43, 5.798, 16.925], [0.658, 9.49, 20.026], [9.895, 5.166, 14.872], [8.297, 1.857, 17.597], [3.216, 4.279, 21.833], [6.52, 6.584, 14.253], [8.462, 9.904, 16.53], [3.442, 6.044, 20.05], [2.572, 7.099, 15.653], [8.708, 5.968, 19.995], [4.09, 0.232, 17.785], [4.924, 9.428, 12.984], [2.355, 8.79, 17.306]]}, "structure_after_r2SCAN": {"cell_angstrom": [10.5, 10.5, 31.0], "elements": "O O O Si O Si Si Si O O O O O O Si O Si Si O O O O O O Si O Si O O Si Si Si O Si O O O Si Si O O O O O O O O Si O O O Si O Si O O O O O O Si O Si O Si O Si O Si O Si O O O O O O O Hf O O O O O O Hf Hf Hf O Hf O Hf O O Hf O O O O O O O O O O Hf O O Hf O O O O Hf O Hf Hf O O O O Hf O Hf O O Hf O O O Hf Hf O O Hf Hf Hf Hf O Hf Hf O O Hf Gd O O O O O Gd O O O O Ce O Gd O Gd Gd Gd O O Ce O O Ce O Ce O O Ce O O Ce O", "tags": "101000111111111001111000110001010101111100111011101011100000001001110000112112112122122211111222121211211222112211112222212112211111212222212221111111111111111111111111111111111", "positions_angstrom": [[2.522, 5.029, 16.179], [4.009, 0.845, 5.859], [5.868, 2.668, 15.271], [4.506, 9.771, 5.974], [3.148, 3.468, 6.327], [2.521, 4.906, 6.923], [3.165, 5.577, 9.82], [9.265, 2.973, 9.346], [7.906, 7.941, 14.129], [10.239, 6.714, 12.61], [7.001, 2.222, 12.735], [3.377, 7.188, 10.117], [0.023, 4.199, 12.229], [6.792, 0.299, 17.679], [7.2, 2.748, 14.278], [4.399, 2.02, 8.22], [7.486, 9.611, 6.166], [4.845, 1.185, 9.602], [7.413, 4.345, 14.218], [3.584, 0.99, 10.629], [8.432, 0.879, 10.916], [7.993, 0.663, 6.024], [10.472, 0.589, 6.409], [8.596, 8.468, 5.752], [1.656, 9.96, 13.718], [5.716, 7.398, 11.669], [9.773, 7.464, 6.307], [3.448, 8.718, 5.263], [9.188, 4.302, 8.437], [2.952, 1.534, 12.041], [3.411, 1.947, 6.922], [0.31, 5.365, 13.367], [0.634, 7.739, 5.418], [1.046, 3.75, 11.086], [2.069, 1.305, 7.58], [1.592, 8.545, 12.834], [4.682, 5.241, 10.43], [8.409, 9.781, 11.173], [0.284, 8.084, 11.993], [8.189, 3.295, 10.508], [2.666, 6.396, 6.215], [0.243, 10.16, 8.804], [8.666, 8.92, 9.832], [1.774, 5.011, 10.366], [0.522, 7.991, 10.383], [9.349, 5.873, 6.234], [5.565, 10.168, 9.646], [3.809, 8.819, 17.851], [9.648, 7.435, 17.812], [8.902, 1.745, 8.303], [5.976, 2.048, 10.345], [9.834, 4.478, 6.948], [2.304, 3.002, 11.8], [7.353, 2.094, 11.181], [0.258, 2.837, 9.997], [1.863, 9.152, 7.103], [10.144, 7.732, 7.884], [6.03, 9.548, 5.393], [9.42, 3.087, 6.143], [0.948, 4.583, 7.097], [9.185, 1.55, 6.703], [3.348, 5.159, 8.28], [5.013, 6.874, 10.351], [7.209, 9.273, 7.729], [2.166, 7.961, 5.989], [0.388, 10.096, 14.691], [10.161, 8.684, 9.195], [8.311, 1.748, 14.93], [1.078, 0.036, 7.465], [4.611, 9.432, 7.572], [5.838, 8.989, 8.527], [5.655, 7.423, 8.915], [1.066, 2.213, 19.678], [4.913, 5.214, 14.876], [2.085, 3.91, 25.233], [6.265, 8.924, 19.697], [9.011, 2.158, 19.559], [4.524, 0.4, 25.283], [10.253, 0.414, 19.934], [8.764, 3.885, 21.396], [2.12, 2.163, 23.276], [8.79, 0.424, 21.362], [2.084, 0.409, 25.23], [7.337, 7.404, 25.234], [4.021, 1.714, 13.221], [5.962, 3.904, 23.76], [0.714, 3.906, 23.758], [8.63, 5.653, 24.858], [0.979, 3.93, 21.609], [7.614, 2.165, 21.188], [6.277, 5.7, 19.648], [2.364, 5.654, 21.192], [7.175, 6.272, 16.298], [4.527, 3.902, 25.284], [5.962, 0.402, 23.761], [9.775, 0.405, 25.286], [10.595, 3.952, 17.802], [2.122, 9.154, 23.276], [8.722, 7.403, 21.319], [9.778, 3.904, 25.283], [3.446, 0.357, 21.14], [4.814, 4.036, 17.779], [10.093, 2.157, 23.468], [6.362, 2.381, 19.618], [5.049, 7.786, 17.691], [8.628, 9.152, 24.859], [10.098, 9.158, 23.47], [4.845, 2.152, 23.47], [7.604, 9.205, 21.197], [3.669, 2.388, 19.43], [7.372, 5.655, 23.274], [10.096, 5.655, 23.464], [3.491, 7.419, 21.482], [4.985, 3.967, 19.922], [6.22, 7.341, 21.665], [10.234, 3.929, 19.961], [8.627, 2.154, 24.86], [4.847, 9.151, 23.468], [7.373, 9.149, 23.277], [7.337, 3.906, 25.23], [2.086, 7.403, 25.227], [6.119, 4.504, 16.464], [2.123, 5.651, 23.271], [10.145, 7.355, 19.912], [6.078, 10.254, 14.412], [4.847, 5.652, 23.467], [0.711, 0.408, 23.76], [6.294, 0.416, 21.567], [0.983, 0.37, 21.594], [6.235, 3.949, 21.626], [2.312, 9.138, 21.149], [2.438, 2.142, 21.159], [9.778, 7.402, 25.28], [10.248, 0.594, 17.845], [0.714, 7.404, 23.755], [5.965, 7.402, 23.76], [3.378, 5.652, 24.856], [3.377, 2.154, 24.859], [4.527, 7.402, 25.284], [7.623, 5.619, 21.165], [3.378, 9.151, 24.858], [7.37, 2.153, 23.277], [7.334, 0.403, 25.23], [4.955, 7.27, 20.061], [3.296, 3.769, 14.355], [1.734, 0.58, 12.516], [3.587, 8.823, 19.466], [7.877, 3.76, 17.047], [4.781, 7.771, 14.143], [3.105, 9.871, 14.439], [0.362, 9.117, 16.931], [2.896, 2.34, 15.924], [0.716, 7.28, 15.528], [8.861, 9.215, 19.511], [1.936, 5.421, 13.532], [8.426, 10.018, 14.29], [0.946, 7.444, 21.585], [2.416, 3.428, 17.747], [7.12, 9.621, 12.087], [5.093, 0.538, 19.572], [4.472, 0.853, 15.625], [7.346, 8.496, 17.744], [9.673, 9.32, 12.152], [0.989, 5.682, 19.695], [9.512, 5.453, 16.757], [0.911, 9.132, 19.563], [10.041, 4.962, 14.705], [8.372, 1.611, 17.42], [3.52, 3.894, 21.417], [6.599, 6.409, 13.971], [8.66, 9.597, 16.262], [3.724, 5.653, 19.648], [2.681, 6.908, 15.299], [8.992, 5.581, 19.543], [4.107, -0.13, 17.521], [5.038, 9.351, 12.887], [2.509, 8.364, 17.035]]}, "run_times": ["melt and quench of 2 cells with the learned potential PET-MAD, 64 runs (177 atoms): 2,506 to 5,642 s each on 4 vCPUs (AMD EPYC, Intel Xeon).", "r²SCAN relaxation in VASP, 128 runs (177 atoms): 2,319 to 20,330 s each on 16 vCPUs (AMD EPYC, Intel Xeon).", "HSE06 single point in VASP, 4 runs (177 atoms): 1,984 to 5,320 s each on 16 vCPUs (AMD EPYC)."]}